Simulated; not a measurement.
{"step": "H in the O vacancy + H on a nearby anion → the vacancy + H₂, in a cell of charge +2", "site": "a vacancy of O", "place": "0.6 Å into the amorphous InGaZn₄O₇ from interface 1, amorphous InGaZn₄O₇ under amorphous HfO₂", "stack": "amorphous HfO₂ on amorphous InGaZn₄O₇", "series": ["the reactions of one O vacancy (at O142, a vacancy of O) in a stack of amorphous HfO₂ on amorphous InGaZn₄O₇, by the reagent", "the step H in the O vacancy + H on a nearby anion → the vacancy + H₂, in a cell of charge +2, at the O vacancy of amorphous InGaZn₄O₇ in a stack of amorphous HfO₂ on amorphous InGaZn₄O₇, by its depth at interface 1, amorphous InGaZn₄O₇ under amorphous HfO₂"], "model": "The clean cell has 263 atoms and is 11.0 × 11.0 Å in the plane. It repeats 14 Å of amorphous InGaZn₄O₇ and 12 Å of amorphous HfO₂, with no vacuum. The periodic stack has 14 Å of amorphous InGaZn₄O₇ and 12 Å of amorphous HfO₂, with two abrupt interfaces and no hydrogen. Both glasses were melted and quenched together, with walls to keep their cations from mixing, on the learned potential NEP89, and then annealed on the learned potential PET-MAD, while a restraint kept the layers from polarising along the normal. This one was chosen from 10 that r²SCAN relaxed, by their energies, gaps, built-in fields and odd coordinations. r²SCAN aged it by keeping whichever of 560 local disturbances lowered it, and relaxed its atoms and its period at a fixed area. It is one model of many possible local structures.", "method": "Plane-wave PAW DFT in our DFT code, with waves that fade out about a cutoff of 510 eV and end at 561, the one k-point (¼, ¼, ¼) and 0.01 eV of Gaussian smearing. A model of springs sketched routes for this step, with its possible partners and the sides from which they meet. A learned potential followed those, and proposed 4 routes. The meta-GGA r²SCAN took a single point at each one's top, and relaxed the ends of each, with all atoms free in a fixed lattice. It ran a climbing-image nudged elastic band of five inner images on 3 of them, and the one with about the lowest top is given, with a preference for the named bonds and for low ends. The screened hybrid HSE06 then relaxed that route's ends and band again. The values in the double range-separated hybrid HISS are single points on HSE06's structures. A charge's periodic images are removed by this study's own solution of Komsa and Pasquarello's model for layered dielectrics. A band edge is the bulk's in the same functional, lined up by the potential in its layer. Every functional's start, top and end were solved with a search for lower electronic states. This is one step at one site of one model, and another mechanism can be lower. The energies have no vibrations, tunnelling or temperature.", "known_errors": "Against 10 measured activation energies of H₂'s reaction with dangling bonds and of the H's loss, with zero-point terms, HSE06 was 0.35 eV off on average (16% of their size). That missed our marks, but beat predicting no change between like cases. The others' mean misses were: HISS 0.36 eV (17%), r²SCAN 0.39 eV (18%). At the Si and Ge of a channel, its barriers counted from H₂ in the gas were on average 0.33 eV too low (21%), and its energies to free an H atom 0.48 eV too high (18%). Some of the measured barriers count from H₂ dissolved in the oxide, which could move that first error by 0.1 eV (6%) either way. Those are all in Si, SiGe, SiC or SiO₂, and no other material's, passivant's or step's energy was checked. In 162 cases drawn at random, a wider search from another seed found a top over 0.1 eV lower in r²SCAN for 11, by up to 1.05 eV (65% of its barrier). In 124 cases, VASP's r²SCAN barrier on the same structures differed by 0.01 eV on average (0.9%).", "notes": ["In r²SCAN an atom over 5 Å away moves by over 0.4 Å between the ends, so the energies may include a change in the stack itself.", "In r²SCAN the end lies under 0.03 eV below the top, and so is hardly a minimum.", "In r²SCAN another route's end, with the products placed otherwise, lies 0.20 eV under this one's, so the barrier from there is that much higher.", "The two paths differ in whether Zn46–O245, O115–Hf177, Hf150–O243, Zn53–H264, Hf176–O241, Zn29–O243, Zn36–O243, O94–Hf153, Hf150–O196, Hf171–O202 and Hf179–O198 change, so some of the functionals' spread may come from that."], "conventions": "The reaction energy is the end's less the start's. Each is this route's own local minimum, with the reactants or the products side by side, and their lowest form can lie well under it. Atoms keep their numbers in the clean stack, but for added ones and the site's own H, which follow those, and z runs across the layers. Each near atom is given in one periodic image, so a bond may cross the cell's edge. An IAO charge is an atom's charge in our DFT code's intrinsic atomic orbitals. This thin cell's gap is wider than the bulk's, so it can hold a carrier on atoms that it would leave in a thick layer.", "bonds_in_HSE06": {"broken": ["Ga6–O236", "Zn29–O116", "Zn46–O245", "O104–H265", "O115–Hf177", "O119–Hf171", "Hf145–O192", "Hf145–O256", "Hf150–O243"], "formed": ["Zn29–O129", "Zn29–O243", "Zn36–O243", "O94–Hf153", "O104–Hf162", "Hf145–O201", "Hf150–O196", "Hf171–O202", "H264–H265"]}, "barrier_eV": {"HSE06": 0.85, "HISS": 0.84, "r²SCAN": 0.77}, "reverse_barrier_eV": {"HSE06": 0.04, "HISS": 0.09, "r²SCAN": 0.03}, "reaction_energy_eV": {"HSE06": 0.82, "HISS": 0.75, "r²SCAN": 0.74}, "agreement_of_the_functionals": {"spread_of_the_barrier": "0.08 eV, or 9% of HSE06's barrier", "all_give_the_reaction_energy_one_sign": true}, "paths": {"HSE06": {"distance_along_it_angstrom": [0.0, 0.69, 1.43, 2.17, 2.94, 3.6, 4.42], "uncorrected_energy_eV": [0.0, 0.03, 0.04, 0.13, 0.32, 0.88, 0.84], "lengths_angstrom": {"Ga6–O236": [2.06, 2.09, 2.12, 2.18, 2.56, 2.74, 2.87], "Ga6–H264": [3.38, 3.41, 3.46, 3.51, 3.36, 3.2, 3.43], "Zn29–O116": [2.12, 2.13, 2.17, 2.83, 3.09, 3.19, 3.24], "Zn29–O129": [2.86, 2.87, 2.82, 2.31, 2.25, 2.21, 2.2], "Zn29–O243": [2.59, 2.32, 2.22, 2.27, 2.26, 2.25, 2.23], "Zn36–O243": [2.52, 2.23, 2.11, 2.07, 2.05, 2.06, 2.06], "Zn46–O245": [2.21, 2.45, 2.68, 2.76, 2.82, 2.84, 2.9], "Zn53–H264": [1.7, 1.71, 1.73, 1.69, 1.71, 1.9, 1.99], "O94–Hf153": [2.99, 2.9, 2.79, 2.73, 2.69, 2.69, 2.65], "O104–Hf162": [3.35, 3.25, 2.93, 2.74, 2.53, 2.35, 2.3], "O104–H265": [0.97, 0.97, 0.97, 0.98, 1.0, 1.5, 1.89], "O115–Hf177": [2.58, 2.69, 2.79, 2.85, 2.93, 2.94, 2.99], "O119–Hf171": [2.61, 2.7, 2.83, 2.9, 2.97, 2.96, 3.04], "Hf145–O192": [2.35, 2.37, 2.39, 2.47, 2.8, 2.92, 3.18], "Hf145–O201": [3.3, 3.24, 3.24, 3.11, 2.88, 2.81, 2.7], "Hf145–O256": [2.57, 2.6, 2.66, 2.7, 2.89, 2.98, 3.09], "Hf150–O196": [2.87, 2.72, 2.51, 2.45, 2.42, 2.39, 2.36], "Hf150–O243": [2.32, 2.68, 2.94, 3.0, 3.04, 3.06, 3.11], "Hf171–O202": [3.14, 3.09, 3.01, 2.95, 2.9, 2.9, 2.81], "Hf174–H264": [2.07, 2.05, 2.05, 2.08, 2.14, 2.29, 2.3], "H264–H265": [1.74, 1.74, 1.63, 1.54, 1.37, 0.84, 0.77]}}, "r²SCAN": {"distance_along_it_angstrom": [0.0, 0.67, 1.33, 2.06, 2.73, 3.33, 4.19], "uncorrected_energy_eV": [0.0, 0.01, 0.05, 0.12, 0.34, 0.77, 0.74], "lengths_angstrom": {"Ga6–O236": [2.1, 2.11, 2.15, 2.28, 2.62, 2.74, 2.88], "Ga6–H264": [3.42, 3.44, 3.48, 3.49, 3.34, 3.23, 3.46], "Zn29–O116": [2.15, 2.16, 2.34, 2.94, 3.11, 3.18, 3.24], "Zn29–O129": [2.82, 2.81, 2.66, 2.26, 2.24, 2.21, 2.2], "Zn53–H264": [1.69, 1.69, 1.69, 1.66, 1.71, 1.91, 2.0], "O104–Hf162": [3.29, 3.19, 2.85, 2.66, 2.51, 2.36, 2.31], "O104–H265": [0.97, 0.97, 0.98, 0.99, 1.02, 1.53, 1.92], "O119–Hf171": [2.64, 2.72, 2.81, 2.9, 2.95, 2.95, 3.01], "Hf145–O192": [2.37, 2.38, 2.4, 2.51, 2.81, 2.88, 3.17], "Hf145–O201": [3.21, 3.21, 3.19, 3.04, 2.84, 2.8, 2.67], "Hf145–O256": [2.58, 2.61, 2.66, 2.73, 2.9, 2.96, 3.09], "Hf174–H264": [2.05, 2.05, 2.05, 2.09, 2.17, 2.28, 2.28], "Hf176–O241": [2.38, 2.39, 2.4, 2.46, 2.55, 2.54, 2.88], "Hf179–O198": [3.17, 3.02, 2.9, 2.83, 2.82, 2.83, 2.81], "H264–H265": [1.77, 1.75, 1.6, 1.49, 1.31, 0.83, 0.77]}}}, "hydrogen's_vibrations_in_r²SCAN": {"moving_atoms_with_all_others_held": ["H264", "H265"], "harmonic_modes_per_cm": {"start": [510, 644, 1008, 1033, 1467, 3541], "top": [366, 430, 748, 960, 1359, 2940], "end": [332, 436, 575, 692, 1200, 3861]}, "note": "The top's unstable mode needs atoms that are held here, so it isn't among these, and the top's zero-point term keeps a mode too many.", "zero_point_energy_to_add_eV": {"barrier": {"H": -0.087, "D": -0.061}, "reverse_barrier": {"H": -0.018, "D": -0.013}, "reaction_energy": {"H": -0.069, "D": -0.049}}}, "rates": {"about": "Estimates as (kT/h) exp(−barrier/kT), with any zero-point term above, and with no entropy or tunnelling. They are for atoms that already lie as at that end, so the supply of a reactant isn't in them. A barrier under 0.15 eV has none, nor has a path with no top between its ends, or an end that is held or that lies over a dip. The isotope ratio is from the harmonic partition functions of the modes above. An error of 0.1 eV is a factor of 18 at 125 °C, and of 6 at 400 °C.", "forward at 125 °C": {"log10_per_second": {"HSE06": 3.3, "HISS": 3.4, "r²SCAN": 4.3}, "spread_in_decades": 1.0, "rate_over_that_with_D_for_every_moving_H": 1.8}, "forward at 400 °C": {"log10_per_second": {"HSE06": 7.4, "HISS": 7.5, "r²SCAN": 8.0}, "spread_in_decades": 0.6, "rate_over_that_with_D_for_every_moving_H": 1.3}}, "electrons_in_HSE06": {"gap of amorphous InGaZn₄O₇, eV": 2.47, "start": {"iao_charges": {"H264": -0.48, "H265": 0.35, "Ga6": 1.0, "Zn53": 1.45, "Hf174": 1.41, "O104": -0.93}}, "top": {"iao_charges": {"H264": -0.2, "H265": 0.14, "Ga6": 1.0, "Zn53": 1.5, "Hf174": 1.47, "O104": -0.97}}, "end": {"iao_charges": {"H264": -0.06, "H265": 0.06, "Ga6": 1.0, "Zn53": 1.49, "Hf174": 1.48, "O104": -1.0}}}, "ends_in_HSE06": {"start": [{"atom": "H264", "bonds_angstrom": {"Zn53": 1.695, "Hf174": 2.071}, "bond_angles_degrees": [127.4]}, {"atom": "H265", "bonds_angstrom": {"O104": 0.966}}, {"atom": "Ga6", "bonds_angstrom": {"O201": 1.828, "O131": 1.859, "O238": 2.0, "O104": 2.057, "O236": 2.058}}, {"atom": "Zn53", "bonds_angstrom": {"H264": 1.695, "O217": 1.973, "O111": 1.98, "O92": 2.034}, "bond_angles_degrees": [98.0, 99.6, 103.6, 112.6, 121.3, 123.2]}, {"atom": "Hf174", "bonds_angstrom": {"O243": 1.986, "O81": 2.007, "H264": 2.071, "O245": 2.087, "O190": 2.122, "O116": 2.235}}, {"atom": "O104", "bonds_angstrom": {"H265": 0.966, "Zn50": 2.01, "Ga6": 2.057}, "bond_angles_degrees": [95.3, 107.5, 152.6]}], "end": [{"atom": "H264", "bonds_angstrom": {"H265": 0.772, "Hf174": 2.296}, "bond_angles_degrees": [107.2]}, {"atom": "H265", "bonds_angstrom": {"H264": 0.772}}, {"atom": "Ga6", "bonds_angstrom": {"O201": 1.836, "O104": 1.846, "O131": 1.86, "O238": 2.0}, "bond_angles_degrees": [81.8, 86.4, 95.4, 116.2, 138.8, 144.0]}, {"atom": "Zn53", "bonds_angstrom": {"O217": 1.878, "O111": 1.882, "O92": 1.98}, "bond_angles_degrees": [104.2, 108.2, 142.7]}, {"atom": "Hf174", "bonds_angstrom": {"O243": 1.96, "O245": 2.02, "O81": 2.032, "O116": 2.048, "O190": 2.25, "H264": 2.296}}, {"atom": "O104", "bonds_angstrom": {"Ga6": 1.846, "Zn50": 1.953, "Hf162": 2.297}, "bond_angles_degrees": [88.3, 105.4, 141.0]}]}, "near_atoms_in_HSE06_angstrom": {"start": {"H265": [0.88, 0.62, -0.68], "H264": [-0.72, 0.28, -0.08], "O104": [1.82, 0.46, -0.52], "Zn53": [-0.67, -1.33, -0.6], "Ga6": [2.05, 2.0, 0.83], "O217": [0.31, -2.5, 0.66], "O254": [0.81, -0.35, 2.66], "O111": [-0.04, -1.06, -2.45], "O116": [-1.95, 2.75, -0.57], "Hf174": [-2.21, 1.2, 1.03], "Zn50": [2.26, -1.36, -1.24], "Hf162": [1.86, -1.9, 1.85], "O81": [-2.07, -0.33, 2.32], "O201": [0.94, 2.96, -0.26], "O190": [-3.33, -0.13, -0.18], "Zn33": [-1.26, 2.21, -2.32], "O92": [-2.33, -2.48, -0.82], "Zn62": [1.36, 0.2, -3.34], "Zn32": [-3.05, -1.9, 1.14], "O131": [3.07, 0.93, 1.96], "O238": [1.45, 2.81, 2.55], "O95": [0.54, 1.96, -3.27], "O97": [-2.68, 0.83, -2.67], "Zn46": [-0.59, 3.89, 0.49], "O127": [3.23, -1.98, 0.32], "Zn31": [1.51, 3.2, -2.06], "O245": [-1.54, 2.82, 2.17], "O240": [1.92, -3.09, -2.09], "Zn36": [-3.97, 1.49, -1.21], "Hf168": [1.94, 1.12, 3.78], "O243": [-3.95, 2.14, 1.23], "O256": [1.65, -3.87, 2.46], "Ga9": [-1.8, -4.2, -1.23], "O236": [3.63, 3.3, 0.98], "Hf145": [2.46, 4.73, 2.07], "Hf175": [5.01, 1.64, 1.41], "Zn29": [-3.53, 4.14, -0.36], "Hf150": [-3.59, 3.55, 3.03], "O192": [4.32, -4.89, 2.48], "O129": [5.42, -4.94, 0.18], "O196": [-4.7, 2.99, 5.62], "O115": [1.46, 2.79, 7.39], "Hf153": [3.22, 1.81, 7.98], "Hf177": [-0.33, 3.09, 9.23], "O94": [-5.17, 2.28, 9.33], "Hf171": [-3.91, 3.7, 9.48], "O119": [-3.38, -4.75, 9.67], "O202": [-4.52, 1.88, 11.97]}, "top, those over 0.1 Å from the start": {"H265": [0.0, 0.0, 0.0], "H264": [-0.84, -0.01, -0.04], "O104": [1.5, -0.1, 0.01], "Zn53": [-0.63, -1.73, -0.84], "Ga6": [1.82, 1.55, 0.83], "O217": [0.27, -2.59, 0.6], "O111": [-0.1, -1.13, -2.57], "O116": [-1.46, 2.42, -0.39], "Hf174": [-2.31, 1.31, 1.1], "Hf162": [1.85, -1.74, 1.66], "O201": [1.32, 2.96, -0.22], "O190": [-3.24, -0.26, -0.18], "Zn33": [-1.22, 2.06, -2.29], "O92": [-2.37, -2.64, -0.94], "Zn62": [1.32, 0.12, -3.42], "O238": [1.33, 2.62, 2.42], "Zn46": [-0.39, 3.88, 0.3], "O127": [3.31, -2.11, 0.21], "Zn31": [1.6, 3.11, -2.11], "O245": [-1.84, 2.75, 2.46], "Zn36": [-4.03, 1.37, -1.17], "O243": [-4.04, 2.17, 0.74], "O256": [1.6, -3.74, 2.45], "Ga9": [-1.84, -4.37, -1.25], "O236": [3.87, 3.34, 1.07], "Hf145": [2.37, 4.43, 1.93], "Zn29": [-4.07, 4.23, -0.16], "Hf150": [-3.61, 3.65, 3.38], "O192": [4.49, -4.66, 2.55], "O129": [5.5, -5.11, 0.16], "O196": [-4.63, 3.05, 5.46], "O115": [1.6, 2.77, 7.25], "Hf177": [-0.45, 3.15, 9.33], "O94": [-5.36, 2.15, 9.21], "Hf171": [-4.11, 3.56, 9.5], "O119": [-3.37, -4.58, 9.71], "O202": [-4.57, 1.95, 11.87]}, "end, those over 0.1 Å from the start": {"H265": [-0.4, -0.01, 0.01], "H264": [-1.15, -0.1, -0.18], "O104": [1.48, -0.17, -0.01], "Zn53": [-0.49, -1.83, -0.93], "Ga6": [1.74, 1.47, 0.81], "O217": [0.29, -2.64, 0.58], "O111": [-0.09, -1.12, -2.62], "O116": [-1.45, 2.38, -0.36], "Hf174": [-2.36, 1.33, 1.14], "Hf162": [1.85, -1.73, 1.63], "O201": [1.33, 2.95, -0.19], "O190": [-3.26, -0.26, -0.18], "Zn33": [-1.22, 2.05, -2.28], "O92": [-2.32, -2.6, -1.0], "Zn62": [1.34, 0.13, -3.43], "Zn32": [-3.02, -1.91, 1.04], "O238": [1.26, 2.57, 2.41], "Zn46": [-0.4, 3.88, 0.28], "O127": [3.34, -2.14, 0.21], "Zn31": [1.6, 3.11, -2.09], "O245": [-1.89, 2.75, 2.5], "Zn36": [-4.04, 1.37, -1.17], "O243": [-4.08, 2.18, 0.72], "O256": [1.57, -3.71, 2.47], "Ga9": [-1.85, -4.37, -1.23], "O236": [3.89, 3.35, 1.07], "Hf145": [2.32, 4.34, 1.89], "Zn29": [-4.1, 4.23, -0.15], "Hf150": [-3.64, 3.66, 3.42], "O192": [4.57, -4.53, 2.6], "O129": [5.5, -5.1, 0.17], "O196": [-4.64, 3.04, 5.46], "O115": [1.61, 2.76, 7.22], "Hf177": [-0.46, 3.14, 9.34], "O94": [-5.41, 2.12, 9.19], "Hf171": [-4.14, 3.52, 9.52], "O119": [-3.38, -4.55, 9.73], "O202": [-4.58, 1.97, 11.83]}}, "other_routes_in_r²SCAN": ["Its top lies 0.17 eV over the given one's.", "Its top lies 0.45 eV over the given one's."], "run_times": ["r²SCAN relaxation in our DFT code (263 atoms): 108 s on 16 vCPUs (AMD EPYC).", "r²SCAN single point with a search for lower states in our DFT code, 4 runs (263 to 264 atoms): 173 to 300 s each on 32 vCPUs (AMD EPYC).", "sketches of the reaction's routes from a model of springs: 4 s on 2 vCPUs (AMD EPYC).", "searches for saddles and their ends with a learned potential, and not DFT (264 atoms): 70 s on one shared H100.", "r²SCAN single point in our DFT code, 4 runs (264 atoms): 102 to 137 s each on 16 vCPUs (AMD EPYC, Intel Xeon).", "r²SCAN relaxation of a reaction's end in our DFT code, 8 runs (264 atoms): 328 to 686 s each on 16 vCPUs (AMD EPYC).", "r²SCAN elastic band in our DFT code, 3 runs (264 atoms): 1,199 to 1,430 s each on 32 vCPUs (AMD EPYC).", "HSE06 relaxation in our DFT code (263 atoms): 42 s on one H200.", "HSE06 single point with a search for lower states in our DFT code (263 atoms): 1,211 s on 32 vCPUs (AMD EPYC).", "HSE06 relaxation of a reaction's end in our DFT code, 2 runs (264 atoms): 30 to 33 s each on one H100.", "HSE06 elastic band in our DFT code (264 atoms): 168 s on one H100.", "HSE06 single point with a search for lower states in our DFT code, 2 runs (264 atoms): 63 to 74 s each on one H200.", "HSE06 single point with a search for lower states in our DFT code (264 atoms): 65 s on one H100.", "HISS single point with a search for lower states in our DFT code, 2 runs (264 atoms): 79 to 80 s each on one H200.", "HISS single point with a search for lower states in our DFT code (263 atoms): 1,617 s on 32 vCPUs (AMD EPYC).", "HISS single point with a search for lower states in our DFT code (264 atoms): 86 s on one H100.", "r²SCAN displacements of hydrogen in our DFT code, 3 runs (264 atoms): 630 to 813 s each on 16 vCPUs (AMD EPYC)."]}